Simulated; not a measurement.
{"formula": "Sc(NH3)2Br3", "space_group": "P-1", "property": "orbital make-up of the electronic states", "method": {"name": "r²SCAN+rVV10, with Löwdin's projections of the states", "program": "our DFT code", "known_error": "In our tests on 61 crystals, our DFT code and VASP agreed within 0.05 eV on a centre and 1 point on a share nine times in ten, but another choice of orbitals often changes a share by 10 to 60% of itself, and typically moves a centre by 0.1 eV, or by 0.3 for an early metal's d and 0.7 for a metal's p."}, "notes": ["Our DFT code projects the states on free atoms' orbitals, made orthogonal by Löwdin's method, and our own script averages over energy, so counts and shares are approximate.", "A shell's centre is the mean energy of the middle 80% of its filled states, over all its element's atoms, and its marks are the means around their 10% and 90% points. Its count includes its share of the bonds, so a formally empty shell has one too.", "What a shell has below the lowest energy that is counted, as in the 2s bands of N, O and F, is left out, so its count can be short.", "Energies are from the valence-band top, and states are counted down to −12 eV. A shell may have gaps between its marks, so its centre is a mean and needn't be a level. Weight in a distant band can pull a mark far out, and the centre too.", "The shares of the highest filled and the lowest empty state are means over any states that are degenerate with them. Those within 0.3 eV can differ, since a flatter band nearby can outweigh that state.", "The rest of the states lies in shells that aren't named, such as most elements' outer s, or in no orbital, as between the atoms. Most metals' empty p shells aren't projected on, so their neighbours' counts and shares take in part of that weight.", "The d shell of Sc is wide enough to take in part of the neighbours' states, so its weight in the filled states can be too high.", "These states are calculated without spin–orbit coupling, which would split Br 4p.", "The remaining notes are on the crystal's structure and ground state.", "In a crystal of molecules, the gap in r²SCAN+rVV10 was typically 35 to 45% narrower than by G₀W₀ in our tests."], "structure": {"cell": {"a": 7.177, "b": 9.963, "c": 11.176, "alpha": 105.51, "beta": 90.87, "gamma": 109.56}, "sites": [["Sc", "2i", 0.1678, 0.2914, 0.195], ["Sc", "2i", 0.3164, 0.7251, 0.3045], ["N", "2i", 0.1856, 0.3089, 0.4031], ["N", "2i", 0.1912, 0.318, -0.001], ["N", "2i", 0.3714, 0.1578, 0.1665], ["N", "2i", 0.3786, 0.0999, 0.6474], ["H", "2i", 0.2077, 0.4152, 0.4558], ["H", "2i", 0.0646, 0.253, 0.94], ["H", "2i", 0.2139, 0.4252, 1], ["H", "2i", 0.0586, 0.2428, 0.4273], ["H", "2i", 0.2966, 0.0462, 0.1475], ["H", "2i", 0.2707, 0.139, 0.6833], ["H", "2i", 0.3009, 0.2832, 0.4333], ["H", "2i", 0.3065, 0.2928, 0.9583], ["H", "2i", 0.3339, 0.0545, 0.5537], ["H", "2i", 0.366, 0.0125, 0.6817], ["H", "2i", 0.4554, 0.1715, 0.0947], ["H", "2i", 0.4706, 0.1876, 0.2438], ["Br", "2i", 0.0176, 0.5134, 0.7582], ["Br", "2i", 0.1271, 0.9102, 0.3454], ["Br", "2i", 0.1503, 0.9327, 0.8658], ["Br", "2i", 0.3287, 0.7197, 0.5387], ["Br", "2i", 0.34, 0.731, 0.0733], ["Br", "2i", 0.4889, 0.4726, 0.741]], "relaxed_in": "r²SCAN+rVV10", "starting_structure": "a measured one from the Crystallography Open Database"}, "values": {"filled_shells": {"Sc 3d": {"electrons_per_atom": 1.3, "centre_eV": -1.9, "lower_mark_eV": -3.6, "upper_mark_eV": -0.8}, "N 2p": {"electrons_per_atom": 4.3, "centre_eV": -5.11, "lower_mark_eV": -6.6, "upper_mark_eV": -2.2}, "H 1s": {"electrons_per_atom": 0.4, "centre_eV": -6.4, "lower_mark_eV": -6.7, "upper_mark_eV": -5.0}, "Br 4p": {"electrons_per_atom": 5.5, "centre_eV": -1.18, "lower_mark_eV": -2.4, "upper_mark_eV": -0.3}}, "shares_within_0.3_eV_of_the_valence_band_top_percent": {"Br 4p": 95, "N 2p": 2, "Sc 3d": 1, "the rest": 1}, "shares_within_0.3_eV_of_the_conduction_band_bottom_percent": {"Sc 3d": 89, "Br 4p": 7, "H 1s": 2, "the rest": 2}, "shares_of_the_highest_filled_state_percent": {"Br 4p": 97, "N 2p": 1, "Sc 3d": 1}, "shares_of_the_lowest_empty_state_percent": {"Sc 3d": 86, "Br 4p": 8, "H 1s": 2, "N 2p": 1, "the rest": 3}}, "ground_state": {"method": "r²SCAN+rVV10", "program": "our DFT code", "energy_above_hull_meV_per_atom": 0, "magnetic_order": "none"}, "run_times": {"this_property": ["Our DFT code, r²SCAN+rVV10 single point with density of states (48 atoms, 36 k-points, 378-point k-mesh for the density of states): 3.1 min on 16 vCPUs (AMD EPYC)."]}}